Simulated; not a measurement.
{"material": "amorphous Zr₇₃Hf₂₇ oxynitride with 49% N", "family": "amorphous high-κ oxides", "design": {"base": "Zr", "second": "Hf", "second_percent": 27, "third": null, "third_percent": 0, "fourth": null, "fourth_percent": 0, "nitrogen": 49}, "nominal_atomic_percent": {"Hf": 10.36, "N": 30.2, "O": 31.43, "Zr": 28.01}, "method": "The learned potential PET-MAD-S 1.6 cooled 6 melts of about 100 atoms (starting temperature 4300 to 4500 K) at 94 to 300 K/ps, with its pressure corrected to DFT's, to 45% of their starting temperature, and then to 300 K in a few ps. r²SCAN+rVV10 then relaxed each glass's atoms and volume at 0 K. Springs kept the hot anions from pairing. So fast a quench leaves more disorder than a real glass has, and the composition may really crystallise or unmix. VASP then calculated the cells in r²SCAN+rVV10 at one k-point, without spin. A cell counts as relaxed if no force is over 0.15 eV/Å. A learned potential proposes how the ions follow a strain or a field, and directions in which it slides are pinned. That can leave one cell's modulus a fifth too high. The moduli are Voigt's averages, an upper bound. Neighbours are counted within 1.32 times the cation's usual distance to its three nearest anions, and their means are over the cations. The mean bond length averages each kind of bond's median. The formation energy is from the elements' crystals and molecules, whose runs had their own cutoff and k-meshes, with no correction. The electrons' responses are plain r²SCAN's. The spectrum is of independent electrons on a finer mesh, with the empty bands raised by HSE06's shift. Tauc's line is fitted where α is 30,000 to 200,000 per cm, and no gap is given where it ends well below the cells' lowest transitions. The index is at 633 nm, from ε∞ in a finite field, with that spectrum's dispersion.", "check_against_measurements": {"summary": "Against measurements on dense films and bulk glasses of oxides and oxynitrides, this method's mean error, and its root-mean-square error in a change, were: density 1% low and 5% (45 cases); Young's modulus 18% low and 21% (29 cases); index 1% high and 3% (34 cases); dielectric constant κ 3% low and 37% (76 cases); Tauc gap 13% low and 23% (31 cases, and 1 with no value). Over amorphous materials of all sorts, they were 1% high and 2% for 50 bond lengths, and 1% high and 13% for 53 coordination numbers. No formation energy or thermal conductivity was compared.", "properties": {"density": {"bar": "met", "least_change_taken_as_resolved": "12%"}, "Young's modulus": {"bar": "missed, with an error in a change of 21% (23% among films), against a bar of 11% and 64% for predicting no change", "least_change_taken_as_resolved": "26%"}, "refractive index": {"bar": "missed, with an error in a change of 4.1% among films, against a bar of 3.5% and 19% for predicting no change", "least_change_taken_as_resolved": "7%"}, "dielectric constant κ": {"bar": "missed, with an error in a change of 37% (45% among films), against a bar of 15% and 90% for predicting no change", "least_change_taken_as_resolved": "57%"}, "Tauc gap": {"bar": "missed, with an error in a change of 23%, against a bar of 9% and 39% for predicting no change", "least_change_taken_as_resolved": "26%"}, "mean bond length": {"bar": "missed, with an error in a change of 2.7% among films, against a bar of 2% and 22% for predicting no change", "least_change_taken_as_resolved": "4%"}, "mean coordination number": {"bar": "missed, with an error in a change of 13% (15% among films), against a bar of 10% and 69% for predicting no change", "least_change_taken_as_resolved": "17%"}}}, "known_limit": "In the comparison with measurements, five of nine films with much La or Zr had a calculated κ of 1.6 to 1.8 times the measured one, though two of LaLuO₃ had a third too little. So a rise in κ that comes from adding either may not be real.", "density_g_per_cm3": {"mean": 6.732, "standard_error": 0.067, "cells": 6}, "youngs_modulus_gpa": {"mean": 145.068, "standard_error": 8.381, "cells": 6}, "refractive_index": {"mean": 2.558, "standard_error": 0.015, "cells": 4}, "static_dielectric_constant": {"mean": 28.731, "standard_error": 0.995, "cells": 4}, "tauc_gap_ev": {"mean": 3.099, "standard_error": 0.079, "cells": 4}, "mean_coordination": {"mean": 5.948, "standard_error": 0.064, "cells": 6}, "mean_bond_length_angstrom": {"mean": 2.151, "standard_error": 0.004, "cells": 6}, "formation_energy_ev_per_atom": {"mean": -2.66, "standard_error": 0.011, "cells": 6}, "reuss_lower_bound_on_youngs_modulus_gpa": 119.083, "neighbours": {"Hf": {"N": {"number": 3.323, "median_distance_angstrom": 2.14}, "O": {"number": 2.5, "median_distance_angstrom": 2.111}}, "N": {"Hf": {"number": 1.144, "median_distance_angstrom": 2.14}, "Zr": {"number": 2.806, "median_distance_angstrom": 2.158}}, "O": {"Hf": {"number": 0.824, "median_distance_angstrom": 2.111}, "Zr": {"number": 2.638, "median_distance_angstrom": 2.16}}, "Zr": {"N": {"number": 3.024, "median_distance_angstrom": 2.158}, "O": {"number": 2.97, "median_distance_angstrom": 2.16}}}, "spectrum": {"note": "Near and below the gap it includes the defect states that so fast a quench leaves.", "photon_energy_ev": [2.1, 2.6, 3.1, 3.6, 4.1, 4.6, 5.1, 5.6, 6.1], "epsilon_2": [0.0, 0.0, 0.129, 0.677, 2.363, 3.872, 5.345, 6.255, 6.657]}, "notes_on_the_results": {"remarks": ["3 of the 6 melts showed Bragg peaks at first, and ended amorphous only when cooled again, faster.", "HSE06's highest filled and lowest empty levels at Γ, which may be a defect's, lie 2.94, 3.32, 2.91, 3.00 eV apart in the cells. It puts the six levels on each side of the gap 0.80 eV further apart, on average, than r²SCAN does.", "Tauc's line is fitted to the cells' mean r²SCAN spectrum of independent electrons, raised by that much, where α is 30,000 to 200,000 cm⁻¹. α first reaches 10,000 cm⁻¹ at 3.20 eV and 100,000 cm⁻¹ at 3.90 eV.", "The cells' own indices are 2.598, 2.532, 2.561, 2.541, and those cells' mean density is 6.671 g/cm³."]}, "run_times": ["melt and quench on the learned potential PET-MAD-S 1.6 (with VASP's single points, to correct its pressure), 6 runs (99 to 102 atoms): 6,578 to 12,658 s each on 4 vCPUs (AMD EPYC).", "r²SCAN+rVV10 relaxation in VASP, 6 runs (99 to 102 atoms): 393 to 1,436 s each on 16 vCPUs (AMD EPYC, Intel Xeon).", "r²SCAN response to a field in VASP, 4 runs (99 atoms): 1,795 to 3,531 s each on 16 vCPUs (AMD EPYC, Intel Xeon).", "r²SCAN+rVV10 force constants in VASP, 4 runs (99 atoms): 478 to 1,552 s each on 16 vCPUs (AMD EPYC, Intel Xeon).", "r²SCAN+rVV10 elastic constants in VASP, 6 runs (99 to 102 atoms): 766 to 1,424 s each on 16 vCPUs (AMD EPYC, Intel Xeon).", "HSE06 levels in VASP, 4 runs (99 atoms): 187 to 351 s each on 16 vCPUs (AMD EPYC, Intel Xeon).", "r²SCAN optical spectrum in VASP, 4 runs (99 atoms): 630 to 1,119 s each on 16 vCPUs (AMD EPYC, Intel Xeon)."]}